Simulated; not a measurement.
{"series": "Se in place of Te at the dislocations of CdTe", "what_changes": "the dislocation", "about": "These values are gathered from the members' own records, and the series may have further members that aren't given here. A pair of members is compared in the methods that have both. The methods disagree on it if two put it in opposite orders, each by more than any stated margin, and it's otherwise too close to tell if one is within that margin. Signs are counted likewise. A percentage is null where the mean size is within the margin. Agreement between methods doesn't show that they're right.", "quantities": [{"quantity": "the binding energy at the best place found, with the Fermi level at mid-gap unless a note says otherwise, in eV (positive for attraction)", "methods_and_checks": ["Plane-wave PAW DFT, on periodic arrays of dislocations 1 to 4 nm apart. r²SCAN relaxed the structures, and the other methods are single points. This kind of calculation missed its small check against measurements. In Si, r²SCAN binds neutral O 44% and neutral B 90% more strongly than measured, and neutral Au 53% more weakly, though measurements average over sites. A weaker check of sites, mostly against images of nitride alloys, passed with 9 of 10: in eight cases in GaN, AlN and diamond (four from one experiment) r²SCAN puts the solute on the observed side of the core, as its size alone would, and in GaN it picks the dislocation that gathers more Al, but not the one that gathers more Mg. Binding energies in other hosts, and the charge levels, are unchecked."], "members": [{"member": "30° Shockley partial (Cd core)", "r²SCAN": 0.08, "HSE06": 0.08, "dielectric-dependent r²SCAN hybrid": 0.09}, {"member": "30° Shockley partial (Te core)", "note": "Its Fermi level is 57% of the way up the gap.", "r²SCAN": 0.08, "HSE06": 0.1, "dielectric-dependent r²SCAN hybrid": 0.1}, {"member": "Frank partial of interstitial type (Cd core)", "note": "Its Fermi level is 65% of the way up the gap.", "r²SCAN": 0.22, "HSE06": 0.21, "dielectric-dependent r²SCAN hybrid": 0.23}, {"member": "Frank partial of interstitial type (Te core)", "r²SCAN": 0.2, "HSE06": 0.2, "dielectric-dependent r²SCAN hybrid": 0.21}, {"member": "perfect screw dislocation (shuffle set)", "note": "Its record lists doubts.", "r²SCAN": 0.01, "HSE06": 0.01, "dielectric-dependent r²SCAN hybrid": 0.01}], "agreement": {"margin": 0.03, "all methods": {"on_each_member's_sign": {"agree": 4, "disagree": 0, "too_close_to_tell": 1}, "on_each_pair's_order": {"agree": 8, "disagree": 0, "too_close_to_tell": 2}}, "HSE06 against r²SCAN": {"on_each_member's_sign": {"agree": 4, "disagree": 0, "too_close_to_tell": 1}, "on_each_pair's_order": {"agree": 8, "disagree": 0, "too_close_to_tell": 2}, "mean_difference": 0.002, "mean_absolute_difference_as_percent_of_the_mean_size": 5.1, "mean_absolute_difference_in_changes_between_members_as_percent_of_their_mean_size": 11.1}, "dielectric-dependent r²SCAN hybrid against r²SCAN": {"on_each_member's_sign": {"agree": 4, "disagree": 0, "too_close_to_tell": 1}, "on_each_pair's_order": {"agree": 8, "disagree": 0, "too_close_to_tell": 2}, "mean_difference": 0.01, "mean_absolute_difference_as_percent_of_the_mean_size": 8.5, "mean_absolute_difference_in_changes_between_members_as_percent_of_their_mean_size": 7.4}}}]}